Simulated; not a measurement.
{"formula": "SiC", "space_group": "P6_3mc", "property": "point defect", "of": {"defect": "Ba on Si's site", "site": ["Si", "2a", 0, 0, 0]}, "method": {"name": "HSE06 supercell at one k-point, with the atoms relaxed from where r²SCAN left them after a search in PBEsol, and corrected for its size, with r²SCAN's changes of energy in a larger supercell of 184 atoms", "program": "VASP 6.6.1, with our DFT code for the band gap and the permittivities, and pydefect 0.10.1 for the correction", "known_error": "This sort of defect wasn't checked systematically, but donors' levels deeper than 0.1 eV were 0.3 eV from measured ones on average, and anion vacancies' 0.5 eV; those tests had no larger supercell and no relaxation in the hybrid. This method failed a later check on impurities of many sorts, though it would have passed without the cases in Ge. It missed 11 of 52 measured levels, and we allowed at most a fifth. With each missed one put at a band edge, it was off by 17% of the gap on average, and a guess of mid-gap by 24%. That leaves out 54 more, which it hadn't settled or hadn't been run for. Of the 33 in hosts other than Ge it missed 2, and was off by 9%, against that guess's 24%."}, "notes": ["Each charge's spin was chosen at a k-point that splits degenerate levels, and in PBEsol unless another came close there, so a higher one may be the true one. Only the nearest neighbours are listed, so longer bonds may be left out. An element's sites are numbered in the order in which the structure lists them.", "The remaining notes are on the crystal's structure and ground state.", "A crystal with this formula and space group has been made, but this one began from another, predicted structure, and needn't have the same arrangement of atoms.", "The gap in r²SCAN is typically 20 to 30% too narrow, by our tests."], "caution": "Some of these results are doubtful; see the notes after them.", "structure": {"cell": {"a": 3.078, "c": 10.076}, "sites": [["Si", "2a", 0, 0, 0], ["Si", "2b", "1/3", "2/3", 0.2501], ["C", "2a", 0, 0, 0.1874], ["C", "2b", "1/3", "2/3", 0.4381]], "relaxed_in": "r²SCAN", "starting_structure": "a calculated one from the Alexandria database"}, "values": {"host_band_gap_eV": 3.14, "stable_charges": [2, 1, 0, -1, -2], "transition_levels": [{"charges": "+2/+1", "above_valence_band_eV": 0.53, "below_conduction_band_eV": 2.61}, {"charges": "+1/0", "above_valence_band_eV": 1.12, "below_conduction_band_eV": 2.02}, {"charges": "0/-1", "above_valence_band_eV": 1.43, "below_conduction_band_eV": 1.71}, {"charges": "-1/-2", "above_valence_band_eV": 1.92, "below_conduction_band_eV": 1.22}], "capture_of_a_carrier": {"charge_before": 0, "captures": "electron", "zero_phonon_line_eV": 1.71, "relaxation_energy_eV": 0.38, "mean_phonon_energy_meV": 69, "huang_rhys_factor": 5.5, "classical_barrier_to_nonradiative_capture_eV": 1.17, "emission_peak_if_radiative_eV": 1.33, "emission_width_at_300_K_eV": 0.41}}, "ground_state": {"method": "r²SCAN", "program": "our DFT code", "energy_above_hull_meV_per_atom": 0, "magnetic_order": "none"}, "notes_on_the_results": {"notes": ["Charges from +2 to −2 were calculated, in a supercell of 96 atoms whose images lie 10.1 Å apart. There, at one mean-value k-point, away from Γ, VASP relaxed 56 defect structures with PBEsol, and then, with r²SCAN, the best at each charge that the defect held. A relaxation stops, often at its first step in the second functional, once it is predicted to gain under 4 meV more in the first or 8 meV in the second, and that gain is counted. One that runs out of steps may have up to 50 meV left. The size correction (after Kumagai and Oba) uses a static permittivity of 9.8 to 10.4 by axis. Each of two sites of Si had its own search through the charges. The numbers here are for the site Si1, on which the defect costs least in r²SCAN, to within 0.05 eV, at a charge of 0.", "VASP then relaxed the perfect cell and six of the defect's structures in HSE06, on the same lattice. The perfect cell's atoms hardly moved. The valence-band top is the perfect cell's highest level, moved by r²SCAN's step from its k-point to the true top, and the gap of 3.1 eV is HSE06's by our DFT code.", "With r²SCAN, VASP also relaxed the states that are stable or nearly so in a larger supercell, of 184 atoms whose images lie 13.0 Å apart, and corrected them likewise. That changed their energies by −0.13 eV at +2, −0.17 eV at +1, −0.15 eV at 0, −0.28 eV at −1 and −0.42 eV at −2. HSE06 wasn't run in that cell, and its energies at those charges are given the same changes. A still larger cell might move a level by up to as much again, either way.", "As the Fermi level rises through the gap, the defect's charge goes from +2 to +1, then 0, then −1, then −2. (+2/+1) lies 0.53 eV above the valence-band top and 2.61 eV below the conduction-band bottom. (+1/0) lies 1.12 eV above the valence-band top and 2.02 eV below the conduction-band bottom. (0/−1) lies 1.43 eV above the valence-band top and 1.71 eV below the conduction-band bottom. (−1/−2) lies 1.92 eV above the valence-band top and 1.22 eV below the conduction-band bottom.", "Counting from the valence-band top, the study from r²SCAN's energies, in the same gap, has (+2/+1) at 0.78 eV; (+1/0) at 1.21 eV; (0/−1) at 1.65 eV; (−1/−2) at 2.05 eV.", "At a charge of −2, it has 4 C at 2.42 to 2.48 Å, where Si had 4 C at 1.88 Å. At a charge of −1, with one unpaired electron and 55% of the atoms' spin on one C, it has 4 C at 2.41 Å, where Si had 4 C at 1.88 Å. At a charge of 0, with two unpaired electrons and 73% of the atoms' spin on two C and one Ba, it has 4 C at 2.39 to 2.42 Å, where Si had 4 C at 1.88 Å. At a charge of +1, with three unpaired electrons and 73% of the atoms' spin on three C and one Ba, it has 4 C at 2.40 to 2.43 Å, where Si had 4 C at 1.88 Å. At a charge of +2, with four unpaired electrons and 73% of the atoms' spin on one Ba and four C, it has 4 C at 2.42 Å, where Si had 4 C at 1.88 Å.", "The defect's own relaxation in HSE06 gained 0.01 eV at +2, 0.12 eV at +1, 0.01 eV at 0, 0.02 eV at −1 and 0.00 eV at −2.", "At a charge of 0 the defect can capture an electron from the conduction-band bottom, which frees 1.71 eV. The atoms then move, by 1.9 amu^½ Å in mass-weighted distance, and give 0.38 eV to phonons, so the emission peaks at 1.33 eV. Of that relaxation, 0.09 eV is the correction for the cell's size, mostly for the ions' polarisation beyond it. The motion and its forces are only those within the cell. By the forces that set off that motion, the phonons' mean energy is 69 meV, and so the Huang–Rhys factor is 5.5. That makes the band 0.38 eV wide at half its height in the cold, and 0.41 eV at 300 K. The two states' parabolas cross 1.2 eV up, which is the classical barrier to capture without light. Any error in HSE06's gap passes into these energies. Stiff modes rule the phonons' mean energy, so the Huang–Rhys factor is a lower bound. In our one test, HSE06 put the emission of C in GaN 0.6 eV too low.", "The levels on the other site are only for information, and are from r²SCAN's energies in the first supercell, counted from HSE06's valence-band top. On Si2 it costs 0.53 eV more in mid-gap, and has (+2/+1) at 0.37 eV; (+1/0) at 1.54 eV; (0/−1) at 1.88 eV; (−1/−2) at 2.53 eV.", "In r²SCAN another spin lay about as low at a charge of +2. The hybrid wasn't run with that spin, so such a charge may be more stable than it seems here.", "HSE06 often makes so wide a gap too narrow, by a few tenths of an eV or, in the widest, by over 2 eV, so levels may lie further from one edge or both than is given, and one just inside the true gap may be missed.", "The functionals r²SCAN, HSE06 and DD-RSH-CAM agree that this defect can turn positive (a donor level) or negative (an acceptor level), and that it is stable at a charge of +2, +1, 0, −1 and −2. A level counts here however deep it is, and needn't dope the crystal. Of the levels that can be compared, (+2/+1) differs most: r²SCAN, HSE06 and DD-RSH-CAM put it 25%, 17% and 22% of the way up their gaps, and differ by 8% of the gap. These results aren't independent: each hybrid starts from r²SCAN's structures and spins and tries no other charge, and r²SCAN takes HSE06's band edges.", "Across a series of dopants on Si's site in this crystal, r²SCAN, HSE06 and DD-RSH-CAM agree on the trend of the levels that all three give as values. Among 8 dopants, 39 pairs of those levels have the same charges and lie at least 5% of the gap apart in some functional, and all three put 39 of these pairs in the same order. That leaves out any level that one of them doesn't settle, on which they may agree less. On whether a dopant can turn positive, negative, both or neither anywhere in the gap, they agree for 6 of the 8 whose stable charges all three give."]}, "run_times": {"this_property": ["Our DFT code, r²SCAN single point (8 atoms, 192 k-points): 10 s on 4 vCPUs (Intel Xeon).", "Our DFT code, HSE06 single point with band energies (8 atoms, 192 k-points, bands at 2 k-points): 10 s on 16 vCPUs (Intel Xeon).", "Our DFT code, r²SCAN single point with band energies (8 atoms, 300 k-points, bands at 4 k-points): 7 s on 4 vCPUs (Intel Xeon).", "Our DFT code, r²SCAN DFPT Γ-point phonons, permittivity and Born charges with their ground state (8 atoms, 192 k-points, further k-points of its own for the field's response): 13 s on 16 vCPUs (Intel Xeon).", "pydefect, finite-size charge corrections, 81 runs: 1 to 8 s each on 4 vCPUs (AMD EPYC), summing to 3.8 min.", "Its runs, timed or not, include those on the perfect crystal, and the semilocal search for the defect's structures."]}}